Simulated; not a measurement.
{"material": "amorphous SiO₂/largely crystalline HfO₂ with an oxide layer of 50% B and 50% P", "family": "dipole layers between amorphous silica and largely crystalline hafnia", "design": {"dopant": "P", "codopant": "B", "share": 50}, "added_cations_1e14_per_cm2": {"B": 3.63, "P": 3.63}, "method": "Learned potentials made this structure. NEP89 quenched the two films, and PET-MAD relaxed them, and then, with every mass set to 25 u, melted the middle of the stack at 5000 K, held it at 3200 K for 4.5 ps, cooled it to 1400 K in 9 ps and then to 100 K, and relaxed it. r²SCAN at 500 eV (PAW, Γ point, dipole correction) then relaxed it for up to 12 steps, towards 0.12 eV/Å. Atoms tagged 0 stayed where the potentials put them, and those tagged 2 moved as one body. The undoped stacks' and crystalline oxides' values were calculated beforehand in the DFT code, with the same PAW files. A threshold shift is the vacuum step of a blank, which is the same stack with a layer of HfO₂, less this stack's. In trials with P alone, no chain of bonds joined the silica to the hafnia in 3 of 16 cells. The shift of such a cell is that of two separate faces with the oxide between them, and not of a bonded gate stack.", "check_against_measurements": "This method missed its check: for six elements, differences between mean shifts were 0.32 V off, where 0.25 was allowed and predicting no change gives 0.44. That supports a large change's direction, and not its size. The other quantities are unchecked. No measured shift was compared for B. No measured shift was compared for P.", "limits": "There is no silicon channel, gate metal or fixed charge, and the layer was put at the interface by hand. The potentials have no explicit long-range electrostatics. PET-MAD's energies favour large dipoles more than r²SCAN's do, so it probably exaggerates differences between layers. The slab's free faces can set its gap. The melt's height is fixed by an assumed volume for each oxide, which the added thickness mostly repeats.", "note": "This is one small glass. Its step scatters from glass to glass by 0.6 to 1.2 V, depending on the layer, so only the mean of many is a prediction. A state's shares are as the DFT code divides it among the atoms, and another division would give other shares.", "zero_of_the_shifts": "The blank only adds HfO₂ to HfO₂, which should shift nothing, yet its vacuum step lies 0.26 ± 0.05 V from that of the stack with no layer, for an unknown cause. So the zero of these shifts is unsure by about that much, and those from the blank were mostly more negative than the measured ones.", "threshold_shift_of_all_cells_V": {"mean": -0.343, "standard_error": 0.113, "cells": 126, "mean_from_the_stack_with_no_layer": -0.078}, "r2SCAN": {"vacuum_step_hafnia_less_silica_eV": -1.783, "slab_gap_eV": 3.191, "highest_filled_state_shares": {"O": 0.94, "Si": 0.0, "Hf": 0.01, "P": 0.05, "B": 0.0}, "lowest_empty_state_shares": {"O": 0.39, "Si": 0.0, "Hf": 0.6, "P": 0.01, "B": 0.0}, "threshold_shift_V": 0.729, "largest_force_left_eV_per_angstrom": 0.109, "dopants": {"B": {"effective_coordination_number": 2.97, "oxygen_bond_angstrom": 1.373, "share_of_its_oxygens_on_Si": 0.0, "share_of_its_oxygens_on_Hf": 0.7}, "P": {"effective_coordination_number": 3.87, "oxygen_bond_angstrom": 1.539, "share_of_its_oxygens_on_Si": 0.12, "share_of_its_oxygens_on_Hf": 0.75}}, "Si_O_Si_bridges": 46, "oxygens_on_one_Si": 4, "O_O_bonds": 0}, "structure_from_the_learned_potentials": {"cell_angstrom": [10.5, 10.5, 30.0], "elements": "O Si O O O Si Si Si Si O O Si O O Si O O Si O O O Si O O O O O Si Si Si O O O O O Si O Si O Si O O O Si Si O O O Si Si O O Si O Si O O O O O O Si O O Si O O O O O O Si Hf O O Hf O Hf O Hf O O Hf O Hf O O O O O Hf Hf Hf O O Hf O O O Hf O Hf O Hf O O O O Hf Hf Hf Hf O Hf O O O Hf O O O O O Hf O Hf O O O O Hf O O O O Hf O O O O O Hf O O P O O O B O B O O P O O O O B O O O P O O B O P", "tags": "000101101000011110101101111000110100010111000001100111101000011001010111222211211122221111112221221122221111221112222112212122111112211121222211111111111111111111111111", "positions_angstrom": [[9.705, 2.914, 5.494], [5.353, 4.503, 6.904], [2.316, 9.972, 6.018], [6.113, 3.539, 10.785], [0.91, 6.389, 7.834], [9.291, 6.327, 12.089], [4.068, 1.086, 13.692], [0.956, 6.766, 6.235], [1.68, 7.194, 11.856], [6.154, 0.969, 8.1], [7.594, 1.298, 5.932], [10.492, 2.656, 8.644], [0.578, 3.699, 7.548], [7.502, 8.739, 9.987], [4.796, 2.629, 11.179], [1.586, 7.317, 10.227], [1.89, 10.226, 10.61], [9.18, 1.547, 6.27], [5.488, 10.203, 10.335], [6.654, 5.392, 6.525], [1.062, 3.776, 11.925], [1.708, 10.073, 12.234], [1.204, 1.643, 9.022], [0.105, 10.272, 12.564], [8.275, 7.249, 13.003], [5.014, 1.674, 12.467], [9.117, 4.72, 12.136], [7.882, 5.614, 7.53], [3.874, 9.891, 6.555], [2.011, 6.292, 9.02], [0.248, 6.81, 12.497], [6.447, 6.194, 10.233], [5.508, 2.968, 6.387], [2.646, 5.928, 12.139], [10.183, 0.298, 5.921], [0.75, 9.684, 6.484], [4.953, 0.424, 5.852], [7.691, 7.178, 9.771], [9.308, 1.839, 7.869], [2.368, 4.534, 11.352], [9.868, 0.204, 10.138], [3.641, 3.637, 11.611], [0.666, 5.363, 5.412], [6.073, 1.426, 6.534], [3.725, 6.947, 6.717], [9.153, 5.271, 6.686], [5.13, 4.514, 8.525], [2.176, 4.852, 9.752], [10.013, 3.502, 11.54], [10.303, 4.247, 6.227], [4.221, 5.457, 6.26], [9.922, 3.434, 9.926], [0.844, 0.12, 9.444], [7.882, 0.086, 11.777], [6.315, 4.663, 9.642], [3.804, 10.355, 8.119], [9.5, 2.085, 12.096], [2.442, 7.147, 5.781], [4.506, 8.368, 6.48], [0.769, 9.697, 8.117], [0.193, 8.203, 6.018], [6.776, 9.626, 11.092], [6.264, 8.553, 12.242], [7.91, 7.113, 8.181], [4.909, 0.551, 9.069], [2.181, 8.554, 12.543], [7.689, 4.542, 8.752], [4.32, 1.849, 9.835], [3.37, 6.848, 8.314], [2.644, 0.613, 13.028], [9.023, 6.737, 10.553], [9.451, 0.523, 11.678], [0.9, 6.473, 24.15], [0.892, 2.47, 22.582], [0.9, 4.996, 22.766], [4.398, 1.219, 24.162], [8.307, 6.003, 19.93], [1.013, 7.797, 20.354], [2.65, 5.322, 24.582], [8.66, 1.979, 20.537], [2.911, 6.632, 17.718], [9.643, 8.592, 20.91], [6.148, 3.882, 23.056], [6.15, 0.07, 24.588], [0.897, 1.216, 24.162], [7.896, 10.249, 22.768], [9.894, 2.474, 16.68], [9.528, 3.803, 20.867], [2.408, 6.251, 20.657], [8.232, 2.648, 14.957], [2.383, 4.98, 18.911], [4.075, 2.399, 16.865], [7.899, 6.472, 24.152], [4.395, 7.719, 22.574], [0.898, 10.251, 22.76], [7.788, 7.794, 20.513], [2.647, 2.512, 24.536], [7.894, 2.472, 22.576], [10.18, 1.204, 19.686], [5.799, 9.41, 15.733], [6.151, 7.762, 24.53], [7.898, 1.22, 24.16], [4.399, 10.247, 22.773], [2.648, 3.88, 23.06], [0.494, 6.141, 19.136], [5.46, 6.217, 17.463], [10.498, 10.39, 17.098], [3.243, 4.017, 17.364], [6.148, 9.134, 23.058], [9.648, 9.136, 23.046], [5.748, 10.239, 19.313], [0.659, 1.607, 17.985], [4.82, 10.299, 14.325], [4.399, 6.466, 24.157], [2.642, 7.765, 24.527], [9.641, 2.516, 24.538], [7.894, 7.722, 22.567], [9.583, 4.743, 19.006], [2.73, 8.766, 20.945], [9.65, 5.327, 24.58], [4.398, 4.996, 22.767], [5.776, 3.06, 18.106], [9.649, 7.767, 24.517], [4.184, 7.183, 20.6], [4.395, 2.468, 22.577], [2.647, 9.133, 23.052], [3.87, 2.124, 14.91], [4.355, 5.347, 19.514], [5.497, 0.091, 17.306], [6.037, 9.017, 20.949], [7.029, 5.957, 15.96], [9.65, 0.072, 24.578], [6.149, 5.32, 24.58], [7.164, 0.883, 19.856], [4.363, 8.106, 16.275], [6.319, 5.052, 19.189], [2.644, 0.07, 24.581], [3.118, 3.377, 20.74], [7.898, 4.999, 22.765], [0.901, 7.721, 22.564], [6.145, 2.513, 24.531], [9.647, 3.884, 23.061], [6.124, 6.481, 20.654], [6.319, 4.103, 15.45], [0.32, 8.896, 17.306], [7.888, 3.241, 19.055], [4.565, 8.184, 18.775], [0.876, 8.18, 16.161], [8.652, 2.305, 16.218], [4.508, 1.286, 20.223], [8.06, 8.43, 17.657], [7.903, 5.276, 17.639], [7.371, 8.868, 18.778], [4.266, 7.259, 17.531], [7.617, 1.877, 17.079], [8.313, 5.037, 14.775], [2.606, 1.384, 17.65], [7.436, 9.311, 14.312], [7.594, 3.872, 14.954], [9.396, 8.243, 17.77], [1.118, 8.84, 18.65], [0.814, 3.626, 18.661], [4.426, 2.618, 20.913], [6.189, 7.206, 14.375], [5.738, 3.471, 20.871], [7.074, 2.647, 18.042], [7.323, 8.069, 16.578], [7.073, 8.09, 13.496]]}, "structure_after_r2SCAN": {"cell_angstrom": [10.5, 10.5, 30.0], "elements": "O Si O O O Si Si Si Si O O Si O O Si O O Si O O O Si O O O O O Si Si Si O O O O O Si O Si O Si O O O Si Si O O O Si Si O O Si O Si O O O O O O Si O O Si O O O O O O Si Hf O O Hf O Hf O Hf O O Hf O Hf O O O O O Hf Hf Hf O O Hf O O O Hf O Hf O Hf O O O O Hf Hf Hf Hf O Hf O O O Hf O O O O O Hf O Hf O O O O Hf O O O O Hf O O O O O Hf O O P O O O B O B O O P O O O O B O O O P O O B O P", "tags": "000101101000011110101101111000110100010111000001100111101000011001010111222211211122221111112221221122221111221112222112212122111112211121222211111111111111111111111111", "positions_angstrom": [[9.705, 2.914, 5.494], [5.353, 4.503, 6.904], [2.316, 9.972, 6.018], [6.104, 3.518, 10.79], [0.91, 6.389, 7.834], [9.26, 6.292, 12.086], [4.019, 0.967, 13.65], [0.956, 6.766, 6.235], [1.645, 7.162, 11.862], [6.154, 0.969, 8.1], [7.594, 1.298, 5.932], [10.492, 2.656, 8.644], [0.578, 3.699, 7.548], [7.498, 8.728, 9.981], [4.786, 2.609, 11.199], [1.561, 7.295, 10.235], [1.85, 10.183, 10.591], [9.18, 1.547, 6.27], [5.475, 10.185, 10.329], [6.654, 5.392, 6.525], [1.046, 3.754, 11.904], [1.656, 10.031, 12.205], [1.204, 1.643, 9.022], [0.059, 10.233, 12.543], [8.202, 7.167, 13.0], [4.983, 1.626, 12.479], [9.088, 4.685, 12.131], [7.882, 5.614, 7.53], [3.874, 9.891, 6.555], [2.011, 6.292, 9.02], [0.207, 6.792, 12.502], [6.44, 6.181, 10.233], [5.508, 2.968, 6.387], [2.614, 5.904, 12.149], [10.183, 0.298, 5.921], [0.75, 9.684, 6.484], [4.953, 0.424, 5.852], [7.682, 7.167, 9.767], [9.308, 1.839, 7.869], [2.359, 4.515, 11.348], [9.836, 0.215, 10.12], [3.631, 3.618, 11.624], [0.666, 5.363, 5.412], [6.073, 1.426, 6.534], [3.725, 6.947, 6.717], [9.153, 5.271, 6.686], [5.13, 4.514, 8.525], [2.185, 4.849, 9.749], [9.999, 3.481, 11.53], [10.303, 4.247, 6.227], [4.221, 5.457, 6.26], [9.908, 3.435, 9.916], [0.818, 0.121, 9.436], [7.854, 0.05, 11.792], [6.313, 4.647, 9.644], [3.804, 10.355, 8.119], [9.475, 2.065, 12.074], [2.442, 7.147, 5.781], [4.506, 8.368, 6.48], [0.769, 9.697, 8.117], [0.193, 8.203, 6.018], [6.756, 9.597, 11.084], [6.227, 8.495, 12.2], [7.91, 7.113, 8.181], [4.909, 0.551, 9.069], [2.137, 8.526, 12.552], [7.689, 4.542, 8.752], [4.316, 1.839, 9.846], [3.37, 6.848, 8.314], [2.586, 0.591, 12.968], [9.008, 6.717, 10.555], [9.416, 0.504, 11.664], [0.624, 5.928, 24.111], [0.615, 1.926, 22.543], [0.624, 4.451, 22.727], [4.122, 0.674, 24.123], [8.052, 5.525, 19.882], [0.736, 7.333, 20.293], [2.373, 4.778, 24.543], [8.325, 1.514, 20.466], [2.688, 6.216, 17.56], [9.368, 8.09, 20.881], [5.871, 3.337, 23.017], [5.874, -0.474, 24.549], [0.62, 0.671, 24.123], [7.62, 9.705, 22.729], [9.651, 2.15, 16.777], [9.222, 3.314, 20.818], [2.144, 5.795, 20.562], [8.294, 2.544, 14.852], [2.116, 4.58, 18.792], [3.817, 1.908, 16.888], [7.622, 5.927, 24.114], [4.118, 7.175, 22.535], [0.622, 9.706, 22.721], [7.516, 7.303, 20.472], [2.37, 1.968, 24.497], [7.617, 1.927, 22.537], [9.864, 0.732, 19.666], [5.58, 9.12, 15.653], [5.874, 7.217, 24.491], [7.621, 0.676, 24.121], [4.123, 9.702, 22.734], [2.372, 3.336, 23.021], [0.212, 5.707, 19.046], [5.252, 5.868, 17.377], [10.251, 9.978, 17.065], [2.977, 3.532, 17.341], [5.871, 8.589, 23.019], [9.371, 8.592, 23.007], [5.416, 9.765, 19.278], [0.404, 1.167, 18.01], [4.697, 10.117, 14.252], [4.122, 5.922, 24.118], [2.365, 7.22, 24.488], [9.364, 1.972, 24.499], [7.617, 7.177, 22.528], [9.328, 4.27, 18.961], [2.46, 8.284, 20.904], [9.373, 4.782, 24.541], [4.121, 4.451, 22.728], [5.53, 2.672, 17.99], [9.372, 7.222, 24.478], [3.925, 6.724, 20.537], [4.118, 1.923, 22.538], [2.37, 8.588, 23.013], [3.788, 1.916, 14.928], [4.089, 4.899, 19.413], [5.215, -0.26, 17.274], [5.732, 8.521, 20.917], [6.91, 5.727, 15.879], [9.373, -0.472, 24.539], [5.872, 4.776, 24.542], [6.849, 0.407, 19.771], [4.172, 7.768, 16.204], [6.048, 4.625, 19.066], [2.367, -0.475, 24.542], [2.848, 2.901, 20.742], [7.621, 4.454, 22.726], [0.624, 7.176, 22.524], [5.869, 1.968, 24.492], [9.37, 3.339, 23.022], [5.856, 6.004, 20.575], [6.312, 3.956, 15.126], [0.032, 8.479, 17.3], [7.641, 2.768, 18.924], [4.268, 7.767, 18.715], [0.459, 7.692, 16.147], [8.485, 2.067, 16.12], [4.196, 0.813, 20.159], [7.792, 8.088, 17.669], [7.634, 4.893, 17.568], [7.015, 8.391, 18.765], [4.031, 6.878, 17.43], [7.329, 1.615, 16.802], [8.369, 4.954, 14.808], [2.331, 0.888, 17.633], [7.307, 9.188, 14.33], [7.644, 3.764, 14.812], [9.113, 7.924, 17.901], [0.895, 8.41, 18.603], [0.591, 3.175, 18.71], [4.144, 2.13, 20.886], [6.059, 7.09, 14.286], [5.466, 2.952, 20.826], [6.831, 2.265, 17.873], [7.15, 7.824, 16.508], [6.986, 7.993, 13.464]]}, "run_times": ["melt and quench of 2 cells with the learned potential PET-MAD, 64 runs (168 atoms): 2,124 to 6,098 s each on 4 vCPUs (AMD EPYC, Intel Xeon).", "r²SCAN relaxation, 128 runs (168 atoms): 118 to 1,279 s each on 16 vCPUs (AMD EPYC, Intel Xeon).", "HSE06 single point, 4 runs (168 atoms): 417 to 1,063 s each on 16 vCPUs (AMD EPYC, Intel Xeon)."]}